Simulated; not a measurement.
{"formula": "Ti2FePt", "space_group": "P4/mmm", "property": "electric field gradients and quadrupole couplings", "method": {"name": "r²SCAN", "program": "dft", "known_error": "These runs use the DFT code's usual PAW data, as the ground state did."}, "notes": ["The gradients are for atoms at rest. Vzz is the tensor's principal value of largest size. A coupling is the size of eQVzz/h, for the isotope's tabulated quadrupole moment Q (Stone, IAEA, INDC(NDS)-0833, 2021).", "Spin–orbit coupling is left out, which can move the gradients at and beside Pt. In our tests it moved some heavy elements' by next to nothing, and Bi's in Bi₂Se₃ by over half.", "We haven't compared a gradient at Pt with measurement, so the known error doesn't cover it.", "The gradients are those of the magnetic state, whose order, uneven filling of the orbitals or slight distortion can give a site a gradient or an asymmetry that the structure's symmetry forbids. Where it makes a site's atoms differ, the largest is given. An NQR line leaves out the hyperfine field of that order, which would split it.", "The remaining notes are on the crystal's structure and ground state.", "r²SCAN puts the magnetic metals Cr, Fe and Co too low in energy beside many of their compounds, so one that has been made can seem unstable, most of all where that element is among its competing phases.", "r²SCAN can give a metal moments that are too large, or that the real one lacks, and can choose the wrong order."], "caution": "Some of these results are doubtful; see the notes after them.", "structure": {"cell": {"a": 3.034, "c": 6.354}, "sites": [["Ti", "2g", 0, 0, 0.2303], ["Fe", "1c", 0.5, 0.5, 0], ["Pt", "1d", 0.5, 0.5, 0.5]], "relaxed_in": "r²SCAN", "starting_structure": "a calculated one from the Alexandria database"}, "values": {"sites": {"Ti": {"Vzz_1e21_V_per_m2": 0.06, "asymmetry": 0.0, "isotope": "49Ti", "quadrupole_coupling_size_MHz": 0.359, "highest_NQR_line_MHz": 0.077}, "Fe": {"Vzz_1e21_V_per_m2": 2.07, "asymmetry": 0.0}, "Pt": {"Vzz_1e21_V_per_m2": -17.0, "asymmetry": 0.0, "Vzz_axis": "along c"}}}, "ground_state": {"method": "r²SCAN", "program": "dft", "energy_above_hull_meV_per_atom": 40, "magnetic_order": "antiferromagnetic"}, "notes_on_the_results": {"notes": ["By Löwdin's projections in the DFT code, Pt's d orbitals hold 8.96 electrons, and dxy + dx²−y² − (dxz + dyz)/2 − dz² is +0.02, with z along the axis of Vzz. These counts move charge from anions to cations, so they compare only between sites with like neighbours, and to about 0.03 electron. A positive imbalance makes Vzz more positive, but uneven p orbitals, which aren't counted, often outweigh it.", "The gradient at Pt is what is left of large parts that cancel.", "At Ti and Fe, a coarser mesh of k-points may change the gradient by up to a quarter, or by 0.04 × 10²¹ V/m² where it is small."]}, "run_times": {"this_property": ["r²SCAN single point with electric field gradients (8 atoms, 3,528 k-points, spin-polarised): 74 s on 16 vCPUs (Intel Xeon).", "r²SCAN single point with electric field gradients on a coarser k-mesh as a check (8 atoms, 1,734 k-points, spin-polarised): 1.7 min on 4 vCPUs (Intel Xeon).", "r²SCAN single point (8 atoms, 1,800 k-points, spin-polarised): 30 s on 16 vCPUs (AMD EPYC).", "Together these used 34 vCPU-minutes."]}}